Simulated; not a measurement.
{"formula": "SrNiSn3", "space_group": "I4mm", "property": "dilute substitutional solute", "of": {"solute": "Mn"}, "method": {"name": "r²SCAN supercell, relaxed in a fixed cell and corrected for its strain", "program": "dft", "known_error": "In pure non-magnetic metals, plain r²SCAN missed 22 measured heats of solution by 0.13 eV on average and up to 0.5, 32 changes of volume by 0.6 Å³ and up to 3.8, with transition metals' the worst, and 18 bindings with a vacancy by 0.07 eV and up to 0.2, and all three heats at saturation were 0.3 to 0.7 eV too high; no compound was checked."}, "notes": ["One atom of Mn took the place of one of Ni or Sn or Sr in a supercell of 50 atoms that repeats every 10.6 Å, and the atoms were relaxed in the fixed cell. Each of four unlike sites was calculated.", "An element's sites are numbered in the order in which the structure lists them.", "The values leave out spin–orbit coupling."], "structure": {"cell": {"a": 4.74, "c": 10.919}, "sites": [["Sr", "2a", 0, 0, 0], ["Ni", "2a", 0, 0, 0.3408], ["Sn", "2a", 0, 0, 0.5688], ["Sn", "4b", 0, 0.5, 0.2499]], "relaxed_in": "r²SCAN", "starting_structure": "a measured one from the Crystallography Open Database"}, "values": {"replaces": "Ni", "heat_of_solution_from_its_element_eV": 0.42, "chemical_potential_of_the_replaced_atom_for_that_heat_from_its_element_eV": -0.42, "heat_of_solution_at_saturation_eV": 0.62, "change_of_volume_Å3_per_solute_atom": 14.2, "solute_moment_μB": 3.7}, "ground_state": {"method": "r²SCAN", "program": "dft", "energy_above_hull_meV_per_atom": 7, "magnetic_order": "none"}, "notes_on_the_results": {"notes": ["Its heat of solution on Ni is 0.42 eV, counted from antiferromagnetic δ-Mn (space group Im-3m, lower in r²SCAN than its usual form). That is for the growth of the host that favours the solute most, with a chemical potential, counted from the element at 0 K, of −0.42 eV for Ni, in equilibrium with elemental Sn and solid NiSn. The heat would be 0.54 eV on Sn2, 0.94 eV on Sn1 and 1.47 eV on Sr, in the growth that favours each. So those differences needn't be site preferences. The Mn prefers the site of Ni to that of Sn2 by 0.15 eV where the host is grown poorest in Ni or Sr, and the site of Ni to that of Sn2 by 0.09 eV where it is poorest in Sn. At saturation the heat on Ni is 0.62 eV, with chemical potentials, counted from the elements at 0 K, of −0.19 eV for Mn and −0.42 eV for Ni, in equilibrium with elemental Sn, solid NiSn and solid Mn₂Ni₃Sn₂ from our own calculations. That heat depends on how stable solid Mn₂Ni₃Sn₂ really is, for which only a predicted structure was used. The higher the heat at saturation, the less dissolves.", "With the Mn on Ni, relaxing moves the nearest atoms: 5 Sn by 0.13 Å outwards. The Mn stays on the site, and as nearest neighbours has 5 Sn at 2.64 to 2.70 Å. By the cell's stress and the host's bulk modulus, each atom of Mn would swell the crystal by 14.2 Å³, or 58% of a mean atom's volume. For the fixed cell's strain, 0.02 eV has been taken off its energy there. The Mn has a moment of 3.68 μB. A real solute's may fluctuate or be screened, which this calculation can't show, and its size and heat depend on it. The cell has a net moment of 3.76 μB, along the solute's.", "On Sn2 the Mn would change the volume by −8.2 Å³, has a moment of 4.14 μB, and has 2 Ni at 2.59 Å and 2 Sn at 2.97 Å. On Sn1 it would change the volume by −8.2 Å³, has a moment of 4.06 μB, and has 1 Ni at 2.48 Å and 4 Sn at 2.95 Å. On Sr it would change the volume by −3.3 Å³, ends 1.13 Å off the site, has a moment of 4.16 μB, and has 1 Ni at 2.62 Å and 5 Sn at 2.93 to 3.14 Å.", "No site between the atoms was calculated. Each cell was relaxed again after the Mn had been pushed 0.3 Å off its place, so that no symmetry could hold it. That gained no more than 0.02 eV. A lower form may still have been missed. Zero-point motion and the entropy of vibrations are left out."]}, "run_times": {"this_property": ["Choice of a supercell: 2 s on 16 vCPUs (AMD EPYC).", "r²SCAN single point, 11 runs: from 24 s (5 atoms, 1,500 k-points) to 12 min (50 atoms, 150 k-points, spin-polarised) on 16 vCPUs, summing to 45 min.", "r²SCAN relaxation in a fixed cell, 16 runs (50 atoms, 12 k-points): from 40 s (4 steps) to 3.4 min (spin-polarised, 11 steps) on 16 vCPUs, summing to 26 min.", "Together these used 19 vCPU-hours.", "Its runs, timed or not, include those on the perfect crystal, but not any shared ones behind its elements' energies and its competing phases."]}}